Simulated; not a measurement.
{"step": "O2* → 2 O*", "face": "IrAl(110)", "about": "Part of a network of reactions for the thermal atomic layer deposition of IrAl on itself. The slab was cut from the crystal at rev-vdW-DF2's lattice (a = 3.006 Å), and is 6.5 Å thick, with its lowest 50% of atoms held and Al and Ir outermost. In rev-vdW-DF2 it had the lowest surface energy, by only 1 to 3%, of 8 endings of 5 low-index faces that aren't polar, each in its smallest cell, at chemical potentials midway between those of the film's equilibria with its two neighbouring solids. In rev-vdW-DF2's tests of this slab with Cl, CO and an adatom, a finer k-mesh than the energies' moved an energy of adsorption by up to 0.04 eV (2.2%), a wider cell (where the site was the same) by 0.02 eV (1.0%), and more held layers by 0.08 eV (4.1%), where the percentages are of those energies' mean size.", "method": "Plane-wave PAW DFT in our DFT code. rev-vdW-DF2 made the structures and vibrations, from starts that learned potentials proposed, and r²SCAN+rVV10, optB88-vdW and RPBE are single points on those structures. optB88-vdW is close kin to rev-vdW-DF2, so their agreement shows little, and RPBE has no dispersion, so it binds large fragments too weakly. A star marks what is adsorbed. Each fragment is alone in its cell on a clean face, where a film that grows is crowded and rough. Energies are electronic, with no zero-point energy unless they say so. The slab is Al32Ir32, with its lowest 32 atoms held, in a cell of 1.02 nm² by 22.5 Å, with a dipole correction. Its k-mesh is 2×2 shifted for structures and 3×3 for energies, which are extrapolated from a Gaussian smearing of 0.2 eV. Each energy had a search for lower electronic states. rev-vdW-DF2's also tested for a magnet, and the other methods have spin only where it found one. Wavenumbers are with the slab held still, so by the reduced mass the stretch of a bond to one of its atoms is too low, by up to about half where that atom is much the lighter. Reactants and products are each at their lowest found, and apart, from runs that aren't among those timed here. For a metal complex that any cycle doses, a whole silane, H2, O2, O3 and N2O, that is only among the forms in which it lands from the gas. Free molecules and solids were relaxed in rev-vdW-DF2 too, in cells and meshes of their own, and each method has one cutoff for them and the slab. Atoms count as bonded within 1.22 times the sum of their covalent radii plus 0.1 Å, and hollows of different stacking aren't told apart.", "search": "The learned potential PET-MAD began 18 scans and 40 guesses with the bonds half made, and refined the lowest, which it also tried at 24 other places. Another learned potential climbed from 32 copies of the lowest tops. DFT tried 1 of the lowest paths, and a lower one may exist. Moves between sites and conformers are taken to be faster than the step. One calculator jumped between all these structures, which is the likely cause of any warning on its trajectory's energy.", "known_errors": ["Against 15 barriers of small molecules on Ru, Rh, Ir and NiAl, derived from measurements (three are those of functionals that match molecular beams, one of them RPBE), the mean absolute error was 0.41 eV (46% of the mean size) in rev-vdW-DF2, 0.50 (55%) in r²SCAN+rVV10, 0.35 (39%) in optB88-vdW and 0.16 (18%) in RPBE. On average rev-vdW-DF2 put the 7 from the gas 0.56 eV (77%) too low, the 5 splittings on the surface 0.29 eV (31%) too low and the 3 recombinations 0.28 eV (22%) too high. In rev-vdW-DF2, 29 differences between them of over 0.2 eV (0.87 on average) were 58% off, and 86% had the right sign. So rev-vdW-DF2 missed our pass mark (0.2 eV and 25%, with differences under 50% off and 85% right in sign). RPBE met it. Trends between faces are barely tested. No measured case had a halogen, a precursor or a large ligand, or was on Mo or a silicide.", "A random 162 steps were searched again on PET-MAD alone, about three times as hard and from another seed. In rev-vdW-DF2 its top was over 0.1 eV lower (about 14% of a typical barrier) in 24, and that much higher in 11. Only 10 of the lower ones were converged saddles that lead to the products, and those were at most 0.5 eV lower.", "As a test of the program alone, VASP made r²SCAN+rVV10 single points on the same structures for 1099 steps of smaller fragments without spin. Its barriers differed from our DFT code's by a mean 0.004 eV (0.6% of their mean size), and by at most 0.03."], "outcome": "The top is a saddle that was converged on DFT's forces, with a negative curvature along its mode. DFT relaxations from its two sides gave the structures before and after it. Those could stop at 0.05 eV/Å, so either may be a shelf and no true minimum. The saddle's mode hardly changes the reacting O–O distance, so it's mainly another motion, such as a turn, a slide or an approach to the slab.", "top_above_the_reactants_eV": {"rev-vdW-DF2": 0.07, "r²SCAN+rVV10": 0.1, "optB88-vdW": 0.07, "RPBE": 0.06, "range": "0.04 eV, of values near zero (0.03 eV without RPBE)"}, "top_above_the_free_molecule_eV": {"rev-vdW-DF2": -1.22, "r²SCAN+rVV10": -1.1, "optB88-vdW": -1.31, "RPBE": -0.46, "range": "0.85 eV, 83% of their mean size (0.21 eV without RPBE)", "signs": "agree"}, "reaction_energy_eV": {"rev-vdW-DF2": -4.3, "r²SCAN+rVV10": -4.5, "optB88-vdW": -4.44, "RPBE": -4.04, "range": "0.46 eV, 11% of their mean size (0.20 eV without RPBE)", "signs": "agree"}, "rates": {"about": "By transition-state theory, at kT/h over the highest in free energy of the top and the two sides, with no tunnelling, diffusion or count of equivalent paths. Where two fragments meet, a constant is per site, and is to be multiplied by both coverages. The adsorbate's atoms vibrate harmonically on a rigid slab, with imaginary modes and those under 50 cm⁻¹ raised to that, which understates the entropy of what is loosely bound.", "°C": [200, 300, 400], "forward": {"rev-vdW-DF2_zero_point_change_to_the_top_eV": -0.01, "rev-vdW-DF2_prefactor_over_the_top_at_300_°C_per_s": "3.9e+12", "log10_rate_constant_per_s": {"rev-vdW-DF2": [11.9, 12.1, 12.1], "r²SCAN+rVV10": [11.7, 11.8, 12.0], "optB88-vdW": [12.0, 12.1, 12.2], "RPBE": [12.1, 12.2, 12.3], "range": [0.4, 0.4, 0.3], "range_without_RPBE": [0.3, 0.3, 0.2]}}, "backward": {"rev-vdW-DF2_zero_point_change_to_the_top_eV": -0.02, "rev-vdW-DF2_prefactor_over_the_top_at_300_°C_per_s": "1.3e+13", "log10_rate_constant_per_s": {"rev-vdW-DF2": [-33.3, -25.2, -19.5], "r²SCAN+rVV10": [-35.7, -27.1, -21.1], "optB88-vdW": [-34.8, -26.4, -20.5], "RPBE": [-30.4, -22.7, -17.4], "range": [5.3, 4.4, 3.7], "range_without_RPBE": [2.4, 1.9, 1.6]}}, "from_the_gas": {"about": "Of an ideal gas that is trapped at every collision, and then either leaves or takes this step, on 15 sites a nm².", "collisions_per_site_and_s_at_10_Pa": [14000.0, 13000.0, 12000.0], "log10_chance_per_collision": {"rev-vdW-DF2": [0.0, 0.0, 0.0], "r²SCAN+rVV10": [0.0, 0.0, 0.0], "optB88-vdW": [0.0, 0.0, 0.0], "RPBE": [-0.1, -0.4, -0.7], "range": [0.1, 0.4, 0.7], "range_without_RPBE": [0.0, 0.0, 0.0]}}}, "in_rev-vdW-DF2": {"apart": {"O2*": "O to 1 Al and 2 Ir; O to 1 Al", "O*": "O to 2 Al and 1 Ir"}, "along_the_path": {"before": {"eV_against_the_top_on_the_structures_mesh": -0.06, "parting_O1–O2_Å": 1.47, "bonded": "O to 1 Al and 2 Ir; O to 1 Al"}, "top": {"eV_against_the_top_on_the_structures_mesh": 0.0, "parting_O1–O2_Å": 1.49, "bonded": "O to 1 Al and 1 Ir; O to 1 Al"}, "after": {"eV_against_the_top_on_the_structures_mesh": -3.99, "parting_O1–O2_Å": 2.73, "bonded": "O to 1 Al and 2 Ir; O to 2 Al and 1 Ir"}}, "at_the_top": {"bonds_to_the_slab_Å": {"O1–Ir(s)": [2.07], "O1–Al(s)": [2.31], "O2–Al(s)": [1.8]}, "own_bonds_Å": {"O1–O2": 1.49}, "bader_charge_e": -1.23, "bader_charges_e": {"O1": -0.49, "O2": -0.74}, "work_function_eV": {"clean": 5.22, "with_it": 5.57}, "d_band_centre_of_the_bonded_atoms_when_clean_eV": -1.69, "largest_move_of_a_slab_atom_Å": 0.24, "wavenumbers_cm-1": "58i 145 215 412 502 703", "structure_Å": "O1 0.00 0.00 1.46; O2 -1.29 0.68 1.73; Al(s) -1.22 1.37 0.07; Ir(s) -0.02 -1.25 -0.19"}}, "doubts": ["Some of these results are doubtful; see the notes after them."], "notes_on_the_results": {"doubts": ["On PET-MAD the molecule broke as it landed in 39 of 40 tries, so it probably also has a faster way to split than this one."]}, "run_times": ["a search for a fragment's poses with the learned potential PET-MAD (66 atoms): 161 s on 16 vCPUs (Intel Xeon).", "a search for a step's saddles with the learned potential PET-MAD (66 atoms): 544 s on 16 vCPUs (Intel Xeon).", "rev-vdW-DF2 search for a saddle and its ends in our DFT code, with the learned potential PET-MAD choosing the steps, 2 runs (66 atoms): 219 to 609 s each on 16 vCPUs (AMD EPYC, Intel Xeon).", "rev-vdW-DF2 relaxation of a slab in our DFT code (64 atoms): 18 s on 16 vCPUs (AMD EPYC).", "rev-vdW-DF2 single point on a slab in our DFT code, with a search for lower electronic states, 3 runs (64 to 66 atoms): 18 to 173 s each on 16 vCPUs (AMD EPYC).", "r²SCAN+rVV10 single point on a slab in our DFT code, with a search for lower electronic states, 2 runs (64 to 66 atoms): 67 to 195 s each on 16 vCPUs (AMD EPYC, Intel Xeon).", "optB88-vdW single point on a slab in our DFT code, with a search for lower electronic states, 2 runs (64 to 66 atoms): 24 to 54 s each on 16 vCPUs (AMD EPYC, Intel Xeon).", "RPBE single point on a slab in our DFT code, with a search for lower electronic states, 2 runs (64 to 66 atoms): 18 to 23 s each on 16 vCPUs (AMD EPYC, Intel Xeon).", "searches for saddles and their ends with a learned potential, and not DFT (66 atoms): 18 s on one shared H100.", "rev-vdW-DF2 force constants of an adsorbate by finite differences in our DFT code (66 atoms): 128 s on 16 vCPUs (AMD EPYC)."]}